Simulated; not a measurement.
{"molecule": "Cu(acac)(PMe3)", "what": "The cross section and rate for the ionisation of (acetylacetonato)(trimethylphosphine)copper by electrons, with its polarisability, in the gas", "formula": "C8H16CuO2P", "ligands": {"acac": "acetylacetonato", "PMe3": "trimethylphosphine"}, "about": "Each species is calculated as one molecule in vacuum, in its lowest form found. Molecules are chosen to fill series, and some have never been made.", "series": ["The ions of Cu(PMe3)X, in the gas", "The ions of Cu(acac)L (L neutral), in the gas"], "method": {"structure": "The lowest form found of the neutral, a singlet, from starts that the learned potential OrbMol-v2 proposed. It was relaxed in ωB97X-D3(BJ), in PySCF.", "cross_section": "The binary-encounter-Bethe (BEB) model of Kim and Rudd (Phys. Rev. A 50, 3954), a formula with no fitted constant, on the binding and kinetic energies of Hartree–Fock orbitals from PySCF 2.15.1. Those are in def2-TZVP. The level with the largest share (93%) of the orbital that ωB97X-D3(BJ)'s ion lacks is moved to ωB97M-V's vertical ionisation energy, as is any that lies above that, and the others keep Hartree–Fock's energies, which are often too deep. The rates depend strongly on those levels, so they're rougher than the peak. It's the total over all the ions that a collision gives, but leaves out excitation followed by autoionisation. Orbitals of like energies are listed together. Atoms beyond Ne have that basis uncontracted, and SBKJC core potentials, after Huo and Kim (Chem. Phys. Lett. 319, 576). Ionisation from those cores is left out.", "on_G₀W₀'s_levels": "The same sum, on ωB97X-D3(BJ)'s orbitals in that basis, with their binding energies from PySCF's G₀W₀ (density-fitted, by analytic continuation), and with no level moved. Each estimates a band of the photoelectron spectrum, without spin–orbit coupling, though beyond about 20 eV a real band often breaks up into satellites. Levels that DFT puts deeper than 40 eV only keep DFT's energies, and are marked so. A level's make-up is Löwdin's, in the free atoms' orbitals.", "dipole_and_polarisability": "ωB97M-V without its VV10 term, in PySCF, with all electrons in x2c-TZVPPall and diffuse functions. The polarisability is the electronic part alone, from the dipole in small static fields."}, "checks_against_measurements": ["On 1 measured peak cross section of a transition metal's compound, BEB on Hartree–Fock's levels is off by 0.30 Å² (2.0%), but that is too few to judge. BEB on G₀W₀'s levels is off by 9.7%.", "The rates, and the cross sections away from the peak, aren't checked.", "On 23 measured first photoelectron bands of transition metals' compounds (mostly closed shells), G₀W₀ is off by a mean of 0.25 eV (2.6%) and at most 0.7 eV, which passes the limit of 5% that was set beforehand. Their deeper levels aren't checked.", "On 16 measured polarisabilities (of hydrides, halides, three metallocenes and OsO4), ωB97M-V is off by a mean of 0.31 Å³ (3.6%), which passes the limit of 6% that was set beforehand, as do its trends. It had no case like this one, so this counts as unchecked."], "doubts": ["Some of these results are doubtful; see the notes after them."], "vertical_ionisation_energy_eV": {"ωB97M-V": 7.23, "PBE0-D3(BJ)": 6.94, "r²SCAN-D4": 6.76, "B2GP-PLYP-D3(BJ)": 8.11}, "Hartree–Fock_orbitals_[binding_eV,kinetic_eV,electrons]": [[8.1, 39.7, 2], [9.5, 126.0, 2, "moved to the ionisation energy"], [9.7, 97.4, 2], [11.4, 99.9, 2], [11.8, 182.4, 2], [12.0, 212.4, 4], [12.1, 151.1, 2], [13.2, 38.0, 2], [13.2, 46.1, 2], [13.2, 115.5, 2], [13.2, 150.2, 2], [13.5, 70.2, 2], [14.2, 44.9, 2], [14.4, 51.1, 2], [14.6, 31.7, 2], [15.2, 28.9, 4], [15.4, 47.5, 2], [15.6, 27.4, 4], [15.8, 31.0, 2], [16.4, 24.6, 4], [16.9, 23.6, 2], [17.1, 38.2, 2], [17.5, 56.2, 2], [18.8, 53.8, 2], [20.3, 23.7, 2], [21.0, 46.8, 2], [25.1, 37.7, 2], [26.0, 33.6, 4], [26.7, 39.6, 2], [27.9, 44.0, 2], [28.5, 24.8, 2], [36.2, 69.9, 4], [90.8, 137.3, 6], [139.5, 72.1, 2], [305.8, 435.9, 16], [557.8, 794.4, 4]], "BEB_cross_section_Å²": {"8 eV": 0.0731, "10 eV": 0.666, "12 eV": 1.38, "15 eV": 3.1, "20 eV": 8.4, "30 eV": 17.2, "50 eV": 25.4, "70 eV": 27.8, "100 eV": 28.0, "200 eV": 23.6, "500 eV": 14.7, "1000 eV": 9.16}, "its_peak": {"eV": 86, "Å²": 28.2}, "BEB_rate_coefficient_for_Maxwellian_electrons_m³_per_s": {"kT = 2 eV": {"value": 8.5e-16, "with_the_methods'_highest_and_lowest_ionisation_energies": [7.2e-16, 9.5e-16]}, "kT = 3 eV": {"value": 5.4e-15, "with_the_methods'_highest_and_lowest_ionisation_energies": [5e-15, 5.8e-15]}, "kT = 5 eV": {"value": 3.3e-14, "with_the_methods'_highest_and_lowest_ionisation_energies": [3.1e-14, 3.4e-14]}, "kT = 10 eV": {"value": 1.7e-13, "with_the_methods'_highest_and_lowest_ionisation_energies": [1.7e-13, 1.8e-13]}}, "on_G₀W₀'s_levels": {"G₀W₀_levels_[binding_eV,kinetic_eV,electrons,make-up]": [[7.3, 157.0, 2, "42% Cu 3d, 41% O 2p"], [7.7, 51.5, 2, "56% C 2p, 36% O 2p"], [7.9, 181.7, 2, "61% Cu 3d"], [8.5, 240.7, 4, "90% Cu 3d"], [8.7, 232.5, 2, "89% Cu 3d"], [9.6, 140.0, 2, "44% Cu 3d, 28% O 2p"], [9.9, 70.9, 2, "56% O 2p"], [11.0, 97.3, 2, "34% Cu 3d, 26% P 3p"], [11.6, 61.1, 2, "55% O 2p, 26% C 2p"], [12.3, 33.3, 4, "55% C 2p"], [12.3, 41.4, 2, "50% C 2p"], [13.0, 39.9, 2, "55% C 2p, 30% H 1s"], [13.1, 46.4, 2, "46% C 2p, 23% O 2p"], [13.7, 30.7, 2, "54% C 2p, 36% H 1s"], [13.8, 47.8, 2, "48% C 2p, 38% O 2p"], [14.2, 29.1, 4, "58% C 2p, 32% H 1s"], [14.5, 30.6, 2, "62% C 2p"], [14.6, 27.3, 4, "59% C 2p, 36% H 1s"], [15.3, 24.7, 4, "59% C 2p, 30% H 1s"], [15.3, 36.0, 2, "58% C 2p"], [15.5, 52.9, 2, "40% O 2p, 38% C 2p"], [15.8, 23.8, 2, "55% C 2p, 29% H 1s"], [16.7, 52.7, 2, "39% O 2p, 20% C 2p"], [18.3, 24.0, 2, "37% C 2p, 28% P 3s"], [18.5, 46.8, 2, "42% C 2p, 26% C 2s"], [21.8, 38.7, 2, "44% C 2s, 30% C 2p"], [22.9, 34.4, 4, "52% C 2s, 36% H 1s"], [23.2, 40.6, 2, "48% C 2s, 22% H 1s"], [23.8, 44.9, 2, "53% C 2s, 22% C 2p"], [24.7, 24.4, 2, "41% C 2s, 24% P 3s"], [30.4, 70.5, 4, "57% O 2s"], [77.9, 137.2, 6, "100% Cu 3p", "DFT's"], [121.7, 72.0, 2, "99% Cu 3s", "DFT's"], [279.8, 435.5, 16, "99% C 1s", "DFT's"], [521.8, 793.8, 4, "100% O 1s", "DFT's"]], "BEB_cross_section_Å²": {"8 eV": 0.109, "10 eV": 0.936, "12 eV": 2.1, "15 eV": 5.01, "20 eV": 12.1, "30 eV": 22.4, "50 eV": 31.4, "70 eV": 33.7, "100 eV": 33.4, "200 eV": 27.7, "500 eV": 17.1, "1000 eV": 10.6}, "its_peak": {"eV": 80, "Å²": 33.9}, "BEB_rate_coefficient_for_Maxwellian_electrons_m³_per_s": {"kT = 2 eV": 1.3e-15, "kT = 3 eV": 8.1e-15, "kT = 5 eV": 4.6e-14, "kT = 10 eV": 2.3e-13}, "agreement": "Its first level, at 7.31 eV, is 1% above ωB97M-V's vertical ionisation energy without its spin–orbit shift. Its peak is 20% above that on Hartree–Fock's levels, and its rate at kT = 3 eV is 48% above theirs."}, "in_ωB97M-V": {"dipole_moment_D": 3.75, "mean_polarisability_Å³": 23.9}, "atoms_in_ωB97X-D3(BJ)_Å": "Cu 0.000 0.000 0.000; C 0.494 -1.013 4.114; C -0.162 -0.584 2.815; O 0.610 -0.540 1.811; C -1.539 -0.274 2.827; C -2.306 0.142 1.718; C -3.780 0.432 1.928; O -1.888 0.305 0.533; H 1.317 -0.320 4.345; H 0.938 -2.011 3.976; H -0.208 -1.040 4.959; H -2.058 -0.365 3.782; H -4.370 -0.219 1.264; H -4.102 0.280 2.967; H -3.986 1.471 1.629; C 1.037 -1.329 -2.903; P 1.034 0.184 -1.886; C 2.806 0.601 -1.804; C 0.393 1.434 -3.047; H 0.000 -1.623 -3.120; H 1.513 -2.145 -2.341; H 1.578 -1.176 -3.850; H 2.929 1.570 -1.297; H 3.259 0.657 -2.806; H 3.329 -0.160 -1.207; H 0.966 1.448 -3.988; H 0.444 2.427 -2.577; H -0.662 1.216 -3.264", "notes_on_the_results": {"doubts": ["The double hybrid lies 0.87 eV outside the other functionals' range for the vertical ionisation energy. Either side may be wrong, as where one determinant describes a species badly."]}, "run_times": ["ωB97X-D3(BJ) relaxations of a neutral species, with its vibrations, and its single points in four functionals and with spin–orbit coupling, and its ions at that structure, its Hartree–Fock orbitals and its dipole in small fields, in PySCF (28 atoms): 2,042 s on 16 vCPUs (AMD EPYC).", "ωB97X-D3(BJ) single points of a neutral and its cation, with the neutral's Hartree–Fock orbitals and G0W0 levels, in PySCF (28 atoms): 587 s on 16 vCPUs (Intel Xeon)."]}